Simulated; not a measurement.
{"material": "amorphous Al₀.₆Ti₀.₄O₁.₇ on 4H-SiC", "family": "amorphous insulators on GaN and silicon carbide", "design": {"channel": "4H-SiC", "host": "Al", "guest": "Ti", "share": 0.4, "nitrogen": 0}, "what": "one cell of amorphous Al₀.₆Ti₀.₄O₁.₇", "formula": "Al26Ti17O73", "method": "Quenched from the melt with the learned potential PET-MAD, which also gave the vibrations, and relaxed with its cell in r²SCAN (our DFT code). The gap with vibrations is from one snapshot, so its difference from the gap at rest is noisy. A gap is at Γ. It passes over one filled level for every 20 anions, and up to as many empty ones that are spread over fewer than ten atoms. The optical permittivity is from r²SCAN in VASP.", "check_against_measurements": {"summary": "Barriers for holes were compared with 18 photoemission values from three groups, mostly of simple oxides on GaN. A change of insulator within one group's values was 0.63 eV off, against 1.03 eV for predicting no change, but among the metal oxides alone it was hardly better than predicting no change. Barriers for electrons failed the same check (1.6 eV off, no better than no change), and oxynitrides, the interface's own dipole and the other properties are unchecked.", "properties": {"barrier for holes": {"bar": "missed, with an error in a change of 0.63 eV, where 0.5 was allowed and predicting no change gives 1.03", "least_change_taken_as_resolved": "0.65 eV"}}, "failed": {"barrier for electrons": "an error in a change of 1.63 eV, against a bar of 0.50 and 1.60 for predicting no change"}}, "known_limit": "Against 12 measured cases on GaN and SiC, ten of this method's conduction edges were within about 0.8 eV, as often high as low. MgO's was about 3 eV too low, and that of an oxide of Al and Ti 1.5 eV too high. So a change in the barrier for electrons between insulators was no better than predicting none.", "caveats": ["By our own rule, a cell is partly crystallised if its cations' strongest Bragg peak is over half a perfect crystal's. Glassy ones have 0.15 to 0.4 of it, and some lie between.", "The hybrid's gaps of these glasses can miss those of real films by about 2 eV either way. Silica's is 9.9 eV against a measured 8.9 (Afanas'ev and Stesmans, 2000), and MgO's barriers on GaN are 2.3 eV for holes and 0.1 for electrons, against a measured 1.2 and 2.8 (Supardan and colleagues, 2019)."], "quench_ps": 14.1, "partly_crystallised": false, "density_g_cm3": 3.106, "optical_permittivity_zz": 3.375, "gap_ev": {"r2scan": 3.431, "hse06": 4.732, "dielectric_dependent_pbe0": 5.95, "dielectric_dependent_pbe0_with_vibrations": 5.627}, "cations": {"Al": {"anions_around": 4.5, "median_bond_angstrom": 1.796}, "Ti": {"anions_around": 5.294, "median_bond_angstrom": 1.927}}, "largest_force_left_ev_angstrom": 0.017, "structure_from_learned_potential": {"lattice_angstrom": [[11.317, 0.0, 0.0], [0.0, 11.317, 0.0], [0.0, 0.0, 11.317]], "sites_fractional": [["O", 0.1983, 0.7243, 0.8209], ["Al", 0.6053, 0.9244, 0.5563], ["O", 0.214, 0.5514, 0.1048], ["O", 0.9097, 0.4454, 0.7256], ["Al", 0.8072, 0.4653, 0.6096], ["O", 0.4474, 0.5926, 0.245], ["Ti", 0.0584, 0.9612, 0.0913], ["Ti", 0.3657, 0.8613, 0.0964], ["Ti", 0.5747, 0.8038, 0.8495], ["O", 0.9475, 0.1988, 0.3848], ["O", 0.0646, 0.2584, 0.8096], ["Al", 0.0676, 0.7752, 0.8862], ["O", 0.1689, 0.1739, 0.4202], ["Ti", 0.5522, 0.0629, 0.0059], ["O", 0.6546, 0.0832, 0.8871], ["Ti", 0.49, 0.2869, 0.127], ["Al", 0.4343, 0.9041, 0.3735], ["Al", 0.5201, 0.2686, 0.3849], ["O", 0.4155, 0.1495, 0.044], ["Ti", 0.1055, 0.701, 0.198], ["O", 0.3688, 0.2445, 0.4227], ["O", 0.8535, 0.9975, 0.709], ["O", 0.6264, 0.5016, 0.4387], ["O", 0.7006, 0.8382, 0.9527], ["O", 0.0262, 0.0587, 0.2327], ["Ti", 0.6422, 0.0699, 0.2898], ["O", 0.1006, 0.0815, 0.6478], ["O", 0.7906, 0.9583, 0.2996], ["Ti", 0.9569, 0.9466, 0.3412], ["O", 0.478, 0.9207, 0.9687], ["O", 0.6312, 0.3946, 0.8909], ["Ti", 0.9361, 0.5207, 0.88], ["O", 0.069, 0.298, 0.5669], ["O", 0.0185, 0.783, 0.6198], ["O", 0.4975, 0.1535, 0.2633], ["O", 0.071, 0.7913, 0.0374], ["O", 0.3907, 0.7068, 0.0092], ["Al", 0.663, 0.6583, 0.493], ["Ti", 0.2465, 0.1258, 0.0053], ["O", 0.2659, 0.7573, 0.1805], ["O", 0.5553, 0.3074, 0.5351], ["Al", 0.6791, 0.233, 0.5948], ["Al", 0.2406, 0.2881, 0.5117], ["O", 0.7936, 0.7637, 0.1755], ["Al", 0.9799, 0.439, 0.2302], ["Al", 0.302, 0.1316, 0.3359], ["Ti", 0.2477, 0.4419, 0.9917], ["O", 0.4562, 0.8545, 0.5252], ["O", 0.0551, 0.8527, 0.241], ["O", 0.8479, 0.4139, 0.301], ["O", 0.9942, 0.6559, 0.8144], ["Al", 0.8249, 0.2932, 0.3864], ["O", 0.0601, 0.4483, 0.9511], ["O", 0.6884, 0.5397, 0.155], ["Al", 0.0301, 0.2783, 0.9724], ["Al", 0.94, 0.6945, 0.5146], ["O", 0.451, 0.4619, 0.6974], ["O", 0.9076, 0.7825, 0.392], ["O", 0.6536, 0.6905, 0.3379], ["O", 0.7049, 0.8169, 0.5023], ["Al", 0.4148, 0.7334, 0.615], ["Al", 0.0435, 0.3678, 0.7006], ["O", 0.6226, 0.2327, 0.0544], ["Al", 0.7587, 0.8039, 0.342], ["Al", 0.5784, 0.5011, 0.7955], ["O", 0.6503, 0.0756, 0.5931], ["O", 0.0123, 0.3086, 0.1403], ["O", 0.8329, 0.5851, 0.9734], ["O", 0.2026, 0.2874, 0.9877], ["O", 0.0755, 0.1117, 0.0137], ["O", 0.5282, 0.636, 0.5736], ["Ti", 0.1284, 0.6524, 0.6737], ["O", 0.6685, 0.4722, 0.6721], ["Al", 0.8177, 0.6154, 0.1234], ["Al", 0.0402, 0.15, 0.5091], ["O", 0.2641, 0.4445, 0.5154], ["O", 0.9665, 0.5862, 0.1768], ["O", 0.596, 0.6475, 0.8426], ["O", 0.9883, 0.9956, 0.4866], ["O", 0.3118, 0.9871, 0.3683], ["Al", 0.2973, 0.4385, 0.6854], ["O", 0.1501, 0.6306, 0.3296], ["Al", 0.71, 0.0467, 0.7404], ["Al", 0.1475, 0.5103, 0.4288], ["O", 0.9018, 0.9608, 0.0465], ["Al", 0.3365, 0.6752, 0.8654], ["O", 0.3959, 0.3983, 0.061], ["Al", 0.1805, 0.1713, 0.7483], ["O", 0.2401, 0.9677, 0.0748], ["O", 0.6498, 0.0099, 0.1296], ["O", 0.7993, 0.3245, 0.5379], ["O", 0.0971, 0.3976, 0.329], ["Ti", 0.0808, 0.2199, 0.2611], ["O", 0.6919, 0.2044, 0.3674], ["O", 0.5335, 0.3703, 0.266], ["Ti", 0.9971, 0.9474, 0.6785], ["O", 0.4594, 0.8722, 0.2199], ["O", 0.8113, 0.6088, 0.5439], ["O", 0.0472, 0.5804, 0.5298], ["O", 0.0443, 0.9126, 0.823], ["Ti", 0.7186, 0.2667, 0.9053], ["O", 0.6213, 0.8995, 0.7231], ["O", 0.7268, 0.2175, 0.7427], ["Al", 0.5468, 0.4671, 0.5692], ["O", 0.3151, 0.5175, 0.8624], ["O", 0.264, 0.097, 0.8538], ["Al", 0.3454, 0.6266, 0.1417], ["O", 0.422, 0.7641, 0.7688], ["O", 0.2733, 0.277, 0.671], ["O", 0.5741, 0.9787, 0.3976], ["Ti", 0.7664, 0.894, 0.0831], ["O", 0.1479, 0.4873, 0.7135], ["O", 0.2703, 0.6726, 0.6063], ["Ti", 0.5923, 0.539, 0.2763], ["O", 0.8683, 0.301, 0.9437], ["O", 0.231, 0.186, 0.2056]]}, "structure_after_r2scan": {"lattice_angstrom": [[11.287, 0.061, -0.056], [0.061, 11.125, -0.082], [-0.056, -0.082, 11.426]], "sites_fractional": [["O", 0.1978, 0.7218, 0.8208], ["Al", 0.604, 0.9285, 0.555], ["O", 0.2034, 0.5547, 0.0994], ["O", 0.9089, 0.4455, 0.726], ["Al", 0.8078, 0.466, 0.6093], ["O", 0.4497, 0.5973, 0.2487], ["Ti", 0.0616, 0.9556, 0.0943], ["Ti", 0.3687, 0.8477, 0.1012], ["Ti", 0.5757, 0.8083, 0.848], ["O", 0.9474, 0.1947, 0.3853], ["O", 0.0677, 0.2578, 0.8116], ["Al", 0.0689, 0.7785, 0.8855], ["O", 0.1714, 0.1706, 0.4204], ["Ti", 0.547, 0.0648, 0.0058], ["O", 0.6479, 0.0878, 0.8871], ["Ti", 0.4847, 0.2986, 0.1259], ["Al", 0.4372, 0.8996, 0.3702], ["Al", 0.5207, 0.2677, 0.3855], ["O", 0.4131, 0.161, 0.041], ["Ti", 0.1134, 0.6923, 0.1967], ["O", 0.3718, 0.2388, 0.4266], ["O", 0.8516, 1.0, 0.7089], ["O", 0.6275, 0.5024, 0.4394], ["O", 0.7049, 0.843, 0.9476], ["O", 0.0313, 0.0568, 0.2334], ["Ti", 0.6388, 0.0695, 0.2864], ["O", 0.1033, 0.0791, 0.6471], ["O", 0.7905, 0.9625, 0.3001], ["Ti", 0.959, 0.9474, 0.3395], ["O", 0.4783, 0.9193, 0.9696], ["O", 0.6283, 0.3981, 0.8922], ["Ti", 0.9318, 0.5272, 0.8775], ["O", 0.0698, 0.2963, 0.5688], ["O", 0.0173, 0.7837, 0.6201], ["O", 0.4921, 0.1526, 0.2595], ["O", 0.0747, 0.79, 0.0356], ["O", 0.3936, 0.6948, 0.0065], ["Al", 0.6638, 0.6615, 0.4924], ["Ti", 0.2468, 0.1197, 0.0058], ["O", 0.2737, 0.7449, 0.1788], ["O", 0.5549, 0.3101, 0.5346], ["Al", 0.6777, 0.2378, 0.6001], ["Al", 0.2446, 0.2832, 0.5157], ["O", 0.7899, 0.7651, 0.1747], ["Al", 0.9756, 0.4377, 0.2341], ["Al", 0.3066, 0.1287, 0.3332], ["Ti", 0.2309, 0.4455, 0.9829], ["O", 0.4555, 0.8584, 0.5241], ["O", 0.0566, 0.8481, 0.2387], ["O", 0.8457, 0.4132, 0.3058], ["O", 0.9899, 0.6614, 0.814], ["Al", 0.8235, 0.2907, 0.3888], ["O", 0.0563, 0.4488, 0.9478], ["O", 0.687, 0.5366, 0.1542], ["Al", 0.0279, 0.2734, 0.9746], ["Al", 0.9388, 0.6961, 0.5128], ["O", 0.4522, 0.4666, 0.6959], ["O", 0.9079, 0.7816, 0.3894], ["O", 0.6555, 0.6923, 0.3387], ["O", 0.7068, 0.8211, 0.5019], ["Al", 0.4142, 0.7384, 0.6152], ["Al", 0.0434, 0.3663, 0.7021], ["O", 0.6185, 0.2417, 0.0583], ["Al", 0.7587, 0.8074, 0.3417], ["Al", 0.5799, 0.5024, 0.7931], ["O", 0.6478, 0.0797, 0.5945], ["O", 0.0121, 0.3086, 0.1413], ["O", 0.8291, 0.5888, 0.9731], ["O", 0.2049, 0.2879, 0.9923], ["O", 0.0775, 0.1107, 0.0146], ["O", 0.5297, 0.6407, 0.5732], ["Ti", 0.1283, 0.6543, 0.6718], ["O", 0.6694, 0.4709, 0.6716], ["Al", 0.8151, 0.6142, 0.1234], ["Al", 0.0425, 0.1477, 0.508], ["O", 0.2649, 0.442, 0.5182], ["O", 0.9643, 0.5838, 0.1768], ["O", 0.5993, 0.6504, 0.8409], ["O", 0.9916, 0.9914, 0.4858], ["O", 0.3114, 0.9799, 0.3574], ["Al", 0.2988, 0.4378, 0.6912], ["O", 0.1537, 0.6265, 0.3303], ["Al", 0.7067, 0.0492, 0.7412], ["Al", 0.1489, 0.508, 0.4308], ["O", 0.9038, 0.9612, 0.0503], ["Al", 0.3385, 0.6732, 0.8626], ["O", 0.3914, 0.43, 0.073], ["Al", 0.1835, 0.1676, 0.7503], ["O", 0.2448, 0.9637, 0.077], ["O", 0.6496, 0.0133, 0.1263], ["O", 0.7996, 0.3214, 0.5396], ["O", 0.0947, 0.3951, 0.3312], ["Ti", 0.0833, 0.2199, 0.2624], ["O", 0.6878, 0.2068, 0.3633], ["O", 0.5274, 0.3715, 0.2684], ["Ti", 0.9966, 0.9494, 0.6799], ["O", 0.4699, 0.8649, 0.2191], ["O", 0.8116, 0.6103, 0.5454], ["O", 0.0469, 0.5801, 0.5282], ["O", 0.0468, 0.9173, 0.823], ["Ti", 0.7149, 0.2667, 0.9092], ["O", 0.6187, 0.9029, 0.7213], ["O", 0.7252, 0.2205, 0.7464], ["Al", 0.5462, 0.4714, 0.568], ["O", 0.3123, 0.5116, 0.8569], ["O", 0.2661, 0.0912, 0.8551], ["Al", 0.3562, 0.5963, 0.1298], ["O", 0.4208, 0.7656, 0.7688], ["O", 0.2762, 0.2739, 0.6748], ["O", 0.5732, 0.9811, 0.3971], ["Ti", 0.7669, 0.8954, 0.081], ["O", 0.1466, 0.4878, 0.7121], ["O", 0.2694, 0.6764, 0.6066], ["Ti", 0.5943, 0.5404, 0.2781], ["O", 0.8667, 0.2928, 0.9472], ["O", 0.2326, 0.1878, 0.2078]]}, "run_times": ["r²SCAN and HSE06 on the channel's crystal in our DFT code (8 atoms): 8 s on 16 vCPUs (Intel Xeon).", "melt, quench and vibrations of the glass with PET-MAD, 6 runs (116 atoms): 2,642 to 3,675 s each on 4 vCPUs (AMD EPYC).", "r²SCAN relaxation of the glass in our DFT code, 6 runs (116 atoms): 158 to 396 s each on 16 vCPUs (AMD EPYC, Intel Xeon).", "levels of the glass in our DFT code, once with HSE06 and twice with dielectric-dependent PBE0, 6 runs (116 atoms): 231 to 496 s each on 16 vCPUs (AMD EPYC, Intel Xeon).", "melt and quench of the insulator on the channel with PET-MAD, 10 runs (288 atoms): 1,000 to 1,535 s each on 16 vCPUs (AMD EPYC, Intel Xeon).", "r²SCAN relaxation of the stack in our DFT code, 10 runs (384 atoms): 175 to 485 s each on 16 vCPUs (AMD EPYC, Intel Xeon)."]}